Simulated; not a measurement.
{"formula": "Ca2YAl9", "space_group": "R-3m", "property": "orbital make-up of the electronic states", "method": {"name": "r²SCAN, with Löwdin's projections of the states", "program": "our DFT code", "known_error": "In our tests on 61 crystals, our DFT code and VASP agreed within 0.05 eV on a centre and 1 point on a share nine times in ten, but another choice of orbitals often changes a share by 10 to 60% of itself, and typically moves a centre by 0.1 eV, or by 0.3 for an early metal's d and 0.7 for a metal's p."}, "notes": ["Our DFT code projects the states on free atoms' orbitals, made orthogonal by Löwdin's method, and our own script averages over energy, so counts and shares are approximate.", "A shell's centre is the mean energy of the middle 80% of its filled states, over all its element's atoms, and its marks are the means around their 10% and 90% points. Its count includes its share of the bonds, so a formally empty shell has one too.", "Energies are from the Fermi level, and states are counted down to −17 eV. A shell may have gaps between its marks, so its centre is a mean and needn't be a level. Weight in a distant band can pull a mark far out, and the centre too.", "Densities of states are of both spins, and are converged to about 5%, except beside narrow peaks and in dips. Those at the Fermi level are averaged over about 0.1 eV, so beside a steep edge they take in its tail.", "The rest of the states lies in shells that aren't named, such as most elements' outer s, or in no orbital, as between the atoms. Most metals' empty p shells aren't projected on, so their neighbours' counts and shares take in part of that weight.", "The empty d shell of Ca is projected on for the shares, and not for the counts.", "The d shells of Ca and Y are wide enough to take in part of the neighbours' states, so their weight in the filled states and at the Fermi level can be too high."], "structure": {"cell": {"a": 5.571, "c": 26.643}, "sites": [["Ca", "6c", 0, 0, 0.1423], ["Y", "3a", 0, 0, 0], ["Al", "3b", 0, 0, 0.5], ["Al", "6c", 0, 0, 0.3349], ["Al", "18h", 0.1645, 0.8355, 0.2519]], "relaxed_in": "r²SCAN", "starting_structure": "a calculated one from the Alexandria database"}, "values": {"filled_shells": {"Y 4d": {"electrons_per_atom": 2.2, "centre_eV": -2.06, "lower_mark_eV": -6.1, "upper_mark_eV": -0.3}, "Al 3p": {"electrons_per_atom": 2.3, "centre_eV": -3.53, "lower_mark_eV": -7.7, "upper_mark_eV": -0.8}}, "states_at_the_fermi_level_per_eV_per_atom": 0.46, "mean_states_per_eV_per_atom_in_ranges_from_the_fermi_level": {"−1.5 to 0 eV": 0.38, "−0.3 to 0 eV": 0.38, "0 to 0.3 eV": 0.4, "0 to 1.5 eV": 0.48}, "shares_at_the_fermi_level_percent": {"Al 3p": 48, "Y 4d": 16, "Ca 3d": 12, "the rest": 24}, "states_at_the_fermi_level_per_eV_per_atom_of_its_element": {"Ca 3d": 0.34, "Y 4d": 0.91, "Al 3p": 0.29}}, "ground_state": {"method": "r²SCAN", "program": "our DFT code", "energy_above_hull_meV_per_atom": 33, "magnetic_order": "none"}, "notes_on_the_results": {"notes": ["Within 1.5 eV of the Fermi level the density of states, per eV and atom and averaged over about 0.1 eV, is highest (0.71) at +1.45 eV. Within 1.5 eV of the Fermi level it is lowest (0.32) at −1.25 eV."]}, "run_times": {"this_property": ["Our DFT code, r²SCAN single point with density of states, 2 runs (12 atoms, 8×8×8 k-mesh, 14×14×14 k-mesh for the density of states): 23 s each on 16 vCPUs (AMD EPYC).", "Of these, the runs added for the analysis of the shells (methods run: r²SCAN) used 6.1 vCPU-minutes.", "Of these, the runs added for the analysis of the Fermi level (methods run: r²SCAN) used 6.1 vCPU-minutes.", "A calculation may also rest on runs that weren't added for it."]}}